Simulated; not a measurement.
{"series": "The resistivity of foreign atoms on the Al site 1a of Pt2Al3", "what_changes": "the foreign element", "about": "These values are gathered from the members' own records, and the series may have further members that aren't given here. A pair of members is compared in the methods that have both. The methods disagree on it if two put it in opposite orders, each by more than any stated margin, and it's otherwise too close to tell if one is within that margin. Signs are counted likewise. A percentage is null where the mean size is within the margin. Agreement between methods doesn't show that they're right.", "quantities": [{"quantity": "the added resistivity in the dilute limit, in µΩ·cm per at.%, as a mean over directions", "methods_and_checks": ["The cold residual resistivity of a lone relaxed defect, by plane-wave PAW DFT, with no spin–orbit coupling. This method passed its lab check on elemental metals. The main method differed from the measured residual resistivities of 67 solutes and vacancies, in 12 elemental metals, by 30% on average, where our limit for passing is 35%. The 6 vacancies were off by a factor of 1.6 on average (5 too high), and the 12 solutes in cobalt by a factor of 1.6 on average (11 too low). The worst was a magnetic solute, too low by a factor of 4.9 in r²SCAN, but within a quarter in three other functionals. The main method differed from 6 less certain values, among them Ru's only two, by a factor of 2.3 on average. We found no measurement for Rh, Ir or a compound."], "members": [{"member": "C bound to a vacancy on the Al site 1a", "r²SCAN": 14.4, "PBEsol": 14.2, "RPBE": 14.2, "LAK": 14.1}, {"member": "N beside a vacancy on the Al site 1a", "note": "In r²SCAN it's only metastable, since the same atoms are 0.26 eV lower as a pair: N at a vacancy of Pt, near Pt on the Al site 1a.", "r²SCAN": 52.4, "PBEsol": 50.3, "RPBE": 50.8, "LAK": 53.8}, {"member": "O beside a vacancy on the Al site 1a", "note": "In r²SCAN it's only metastable, since the same atoms are 0.59 eV lower as a pair: O at a vacancy of Pt, near Pt on the Al site 1a.", "r²SCAN": 39.1, "PBEsol": 37.6, "RPBE": 38.5, "LAK": 40.4}, {"member": "Cl bound to a vacancy on the Al site 1a", "note": "Spin–orbit coupling, which these values lack, raises the small cell's by 19%.", "r²SCAN": 29.3, "PBEsol": 27.1, "RPBE": 27.9, "LAK": 31.0}], "agreement": {"margin": 0.1, "all methods": {"on_each_member's_sign": {"agree": 4, "disagree": 0}, "on_each_pair's_order": {"agree": 6, "disagree": 0}}, "PBEsol against r²SCAN": {"on_each_member's_sign": {"agree": 4, "disagree": 0}, "on_each_pair's_order": {"agree": 6, "disagree": 0}, "mean_difference": -1.5, "mean_absolute_difference_as_percent_of_the_mean_size": 4.4, "mean_absolute_difference_in_changes_between_members_as_percent_of_their_mean_size": 5.3}, "RPBE against r²SCAN": {"on_each_member's_sign": {"agree": 4, "disagree": 0}, "on_each_pair's_order": {"agree": 6, "disagree": 0}, "mean_difference": -0.95, "mean_absolute_difference_as_percent_of_the_mean_size": 2.8, "mean_absolute_difference_in_changes_between_members_as_percent_of_their_mean_size": 4.0}, "LAK against r²SCAN": {"on_each_member's_sign": {"agree": 4, "disagree": 0}, "on_each_pair's_order": {"agree": 6, "disagree": 0}, "mean_difference": 1.02, "mean_absolute_difference_as_percent_of_the_mean_size": 3.5, "mean_absolute_difference_in_changes_between_members_as_percent_of_their_mean_size": 4.9}}}]}